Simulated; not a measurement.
{"formula": "CeAsSe", "space_group": "Pnma", "property": "optical response and colour of a metal", "method": {"name": "r²SCAN", "program": "dft", "known_error": "In our tests on 21 metals, its reflectance near 633 nm missed the measured one by 4 percentage points in the median, but by 19 to 28 in copper, TiN and AuAl₂, and in an earlier test by 38 in VN."}, "notes": ["The spectrum is that of independent particles, without local fields or spin–orbit coupling. The free electrons' damping isn't calculated, but taken as 0.1 eV. The transitions between bands are smeared by 0.1 eV, and their lifetimes, which would smooth peaks and dips, are left out.", "A reflectance is a flat surface's at normal incidence, and the colour is that of its mirror reflection in daylight. They and ε are means over polarisations. The film is free-standing and has that mean ε, and the sunlight is AM1.5G. The sphere is far smaller than the wavelength, and a value for a range is a mean over photon energy.", "These are the figures of the magnetic order that is given, and can change much with that order. The plasma energy and colour can be far off if the moments are false. Correlation, which makes the electrons of a narrow f band heavier, is left out, so the real plasma energies are probably lower. r²SCAN misplaces the f levels of Ce, so the transitions from or to them are unreliable.", "The lowest plasmon is taken as the first energy at which ε₁ rises through zero with an ε₂ under 2, or under 5 if that zero is sharp. The strongest peak of energy loss can lie far higher. Over 8 eV ε₁ often grazes zero, so the plasmon can be many eV wide, and another zero could have counted. Its energy hasn't been tested against measurement.", "The remaining notes are on the crystal's structure and ground state.", "r²SCAN leaves the 4f electron of trivalent Ce at the Fermi level, which can make an insulator a metal. A partly filled 4f shell has several states in r²SCAN, and a calculation can end in one that is up to 0.1 eV per atom above the lowest.", "r²SCAN can give a metal moments that are too large, or that the real one lacks, and can choose the wrong order."], "caution": "The crystal's structure or ground state is in some doubt; see the notes after the results.", "values": {"unscreened_plasma_energy_of_free_electrons_eV": 0.93, "least_unscreened_plasma_energy_over_polarisations_eV": 0.12, "polarisation_of_plasmon_and_onset": "along a", "lowest_plasmon_eV": 16.47, "interband_onset_eV": null, "reflectance_percent": {"450 nm": 40, "550 nm": 43, "633 nm": 39, "650 nm": 38}, "permittivity_at_633_nm": {"ε1": 16, "ε2": 7.7}, "interband_ε2": {"0.5 eV": 6.9, "0.75 eV": 3.4, "1 eV": 2.1, "1.25 eV": 2.2, "1.5 eV": 3.3, "2 eV": 7.9, "3 eV": 12, "5 eV": 9.4}, "colour_CIELAB": {"L*": 70, "a*": -4, "b*": 2, "C*": 4}, "sunlight_absorbed_by_an_opaque_piece_percent": 63, "daylight_through_a_10_nm_film_percent": 31, "width_of_hyperbolic_range_eV": 0.0, "absorption_of_a_small_sphere_in_water_um2_per_um3": {"400 to 700 nm": 8.3, "700 to 1350 nm": 1.4}, "mean_interband_ε2_from_800_to_2500_nm": 3.2}, "structure": {"cell": {"a": 5.815, "b": 5.791, "c": 17.806}, "sites": [["Ce", "4c", 0.0103, 0.25, 0.1374], ["Ce", "4c", 0.4884, 0.25, 0.856], ["As", "8d", 0.2139, 0.0335, 0.5018], ["Se", "4c", 0.008, 0.25, 0.3126], ["Se", "4c", 0.4915, 0.25, 0.6825]], "relaxed_in": "r²SCAN", "starting_structure": "a measured one from the Crystallography Open Database"}, "ground_state": {"method": "r²SCAN", "program": "dft", "energy_above_hull_meV_per_atom": 0, "magnetic_order": "ferromagnetic", "kind_of_order_is_decided_in_this_method": false}, "notes_on_the_results": {"notes": ["The free electrons' plasma energy is 0.93 eV (1.5 along a, 0.6 along b and 0.1 along c). The plasmon is given for light polarised along a, where the crystal conducts best. That polarisation's ε₁ first rises through zero at 0.59 eV, but with an ε₂ of 5.8 that is too damped to count as a plasmon. The lowest zero that is sharp, or has little loss, is the plasmon at 16.47 eV.", "Up to 8 eV, the mean ε₂ of the transitions between bands has local peaks of 14 at 2.4 eV and 11 at 5.6 eV. For light polarised along a, the ε₂ of the transitions between bands is already over 1 at 0.3 eV, the lowest energy that is looked at, so no onset is given. A clear window, in which it stays under 1 just above the plasmon, is looked for only where the plasmon lies under 5 eV.", "At 633 nm, by axis, ε is 17 + 8.0i along a, 20 + 11i along b and 11 + 4.3i along c. Depending on the polarisation, it reflects 40% along a, 44% along b and 31% along c, a contrast of 13 points.", "The absorption of a small sphere of it in water has no strong, clear peak between 0.5 and 5 eV, but rises to 41 μm² per μm³ by 5 eV. The sphere's plasmon needs ε₁ near −3.5 and a small ε₂.", "From 5.96 eV to 6.27 eV, ε₁ is negative for one polarisation and positive for another, and that is the widest of several such stretches. But to count as hyperbolic it has to be larger in size than ε₂ in both, and no such range is 0.05 eV wide. Within that stretch it comes nearest at 6.16 eV, where ε is −2.1 + 9.5i along a, −1.5 + 9.9i along b and 0.26 + 8.5i along c.", "The remaining notes are on the crystal's structure and ground state.", "The magnetic order is undecided, since the lowest states are too close to rank with confidence."]}, "run_times": {"this_property": ["r²SCAN single point with independent-particle optics, with its SCF unconverged (24 atoms, 144 k-points, 261 empty bands, spin-polarised): 21 min on 16 vCPUs (Intel Xeon).", "r²SCAN single point with independent-particle optics (24 atoms, 144 k-points, 261 empty bands, k·p interpolation between the k-points, spin-polarised): 6.9 h on 32 vCPUs (Intel Xeon).", "Together these used 227 vCPU-hours."]}}